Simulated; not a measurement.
{"title": "Electromigration: the electrons' wind on Pd as it jumps into a vacancy of Pd2Al3", "method": "Plane-wave PAW DFT, at 570 eV with a Fermi–Dirac smearing of 0.1 eV and no spin–orbit coupling, in a cell of 90 sites at the cold lattice. r²SCAN relaxed this named jump's ends, from shaken starts, and its path, by a nudged elastic band of five images that also tried three routes to the side, and searched its start and top for lower electronic states. Other routes through the crystal weren't searched here. On a spline through that band, and with no further relaxation, 19 images gave self-consistent Hamiltonians on 4×4×4 k-points, which the program projected on s, p and d orbitals on 2×2×2. The highest energy is that of a parabola through the top three. The wind is from our own script, and not from that program. It sets each Hamiltonian into the infinite crystal, solves for the scattered waves at the Fermi level (broadened by 0.06 eV) to all orders, fills them as a current would with one relaxation time for all, and sums their work on the atom and its yielding neighbours. Between images it interpolates the Hamiltonians by a cubic, and takes more points of that wherever the force peaks. PBEsol, RPBE and LAK take the same path, scaled to each one's own volume of the crystal, and start from the same spin state. This is a jump in the bulk, whereas atoms in a thin line mostly move along its boundaries and faces. LAK's energies aren't given.", "our tests": "From cells of 64 sites to ones of 108 or 125, r²SCAN's K changed by 1 to 11% for the own atoms of Al, Cu and Mo, by 9 µΩ·cm (over half of a value near zero) for Rh's, and by 40% for Ni in NiAl. From about 100 sites to twice as many, it changed by 7% for that jump and by 4% for one of Al in CuAl2. Twice as many images changed it by 2% or less for Mn in Cu and Nb in Al3Nb, by 3 and 12 µΩ·cm (17% and nearly all, of values near zero) for Ir in IrAl and Rh in RhSi, and by 6 to 48% for Co in Cu, Rh, Ir, W and Co2Si, whose electronic state seems to switch on the way. A band of 11 images changed it by at most 5% in five crooked jumps, and twice the broadening raised Mo's by 11%. On unrelaxed jumps in PBEsol, a rough second route through the program's own linear response gave the force at the top within about 15% in Cu and Al and 35% in Mo. The single relaxation time is untested, and matters most where electrons and holes nearly cancel.", "lab check": "This method missed its lab check. Against 14 firmly measured effective charges times resistivities, nearly all in noble or simple metals, the main method had the wrong sign in 1 (sodium, whose cold cell distorted), and erred by a factor of 1.7 on average, with a wrong sign counted as tenfold. Against 14 less certain ones it had the wrong sign in 4, and the factor was 3.3. In transition metals its sign was wrong in 3 of 4. Most measurements include the direct force, and laboratories differ severalfold. We found none for Ru, Mo, Rh, Ir, W or a compound.", "host": {"formula": "Pd2Al3", "structure": "D513", "space group": "P-3m1 (164)", "a, b and c in r²SCAN, Å": [4.218, 4.218, 5.163]}, "jump": {"sites": "from the Pd site to another", "length, Å": 4.22, "in units of a, b and c": [1.0, 1.0, 0.0], "its path, in r²SCAN": "With its copies this jump leads only within layers. The path bends 1.8 Å off the straight line. It passes through a well 1.0 eV deep, and so is really more than one hop."}, "result": {"about": "K is the current's work over the whole jump, divided by the jump's length, the charge e and the current density. It's negative where the atom is pushed along the electrons' flow, towards the anode, and K over the metal's resistivity is the wind's part of this jump's effective charge Z*. The field's direct force isn't in it. An element's measured Z* combines all the jumps that carry it through the crystal, and a solute's also has the flow of vacancies around it.", "the wind's coefficient K, in µΩ·cm, for a current along the jump": {"r²SCAN": -281, "PBEsol": -277, "RPBE": -266, "LAK": -269}, "K with the Fermi level 0.05 eV lower and higher, in r²SCAN": [-285, -275], "direction": "As calculated, with the current along the jump, the wind pushes it along the electrons' flow in each method, and their range is 5% of their mean. K's real sign may be the opposite, since this method often had the wrong sign against the few, uncertain measurements in transition metals.", "the size of its mean force at 10 MA/cm², in r²SCAN, eV/µm": 0.28, "the highest energy over the start, with no current, eV": {"r²SCAN": 2.4, "PBEsol": 2.3, "RPBE": 2.04}, "rates": {"about": "The common logarithm of (kT/h) exp(−E/kT), per second, for this jump once the vacancy is there, with the highest energy as E. The prefactor is assumed, so it may be a power of ten or two off. In our tests, larger cells changed such barriers by up to 7%, or by up to about 2.5 powers of ten at 105 °C.", "105 °C": {"r²SCAN": -19.1, "PBEsol": -17.8, "RPBE": -14.3}, "400 °C": {"r²SCAN": -4.8, "PBEsol": -4.1, "RPBE": -2.1}}}, "along the path, in r²SCAN": {"the atom's progress along the jump at each image, Å": [0.03, 0.24, 0.46, 0.69, 0.94, 1.2, 1.47, 1.73, 1.97, 2.18, 2.38, 2.57, 2.77, 3.01, 3.27, 3.54, 3.78, 3.99, 4.19], "energy at each image, eV": [0.0, 0.23, 0.77, 1.43, 2.04, 2.38, 2.29, 1.92, 1.53, 1.36, 1.5, 1.89, 2.29, 2.38, 2.03, 1.38, 0.72, 0.21, 0.0], "K in each stretch between images, µΩ·cm": [-87, -168, -267, -357, -409, -367, -276, -258, -357, -356, -243, -237, -358, -414, -350, -251, -155, -81], "its nearest atoms in r²SCAN, Å": {"at the start": ["1 Al at 2.52", "2 Al at 2.58", "1 Al at 2.59", "1 Al at 2.62", "1 Al at 2.63", "1 Al at 2.64", "1 Al at 2.66", "1 Pd at 2.90", "1 Pd at 2.91", "1 Pd at 2.95"], "at the top": ["1 Al at 2.38", "2 Al at 2.42", "1 Al at 2.46"]}, "the whole defect's resistivity, µΩ·cm per at.%": {"by our script, with Ziman's formula, along the jump": {"at the start": 6.84, "at the middle image": 17.5}, "at the start, as a mean over directions": {"by that formula": 7.66, "by the program's own solver, in r²SCAN": 7.58}}}, "series": ["The electrons' wind on the host atoms in conductors for wiring"], "structures, in r²SCAN": {"crystal": {"primitive vectors, Å": [[4.218, 0.0, 0.0], [-2.109, 3.6529, 0.0], [0.0, 0.0, 5.1626]], "atoms, Å": ["Al 0 0 0", "Al 0 2.4353 3.3336", "Al 2.109 1.2176 1.829", "Pd 0 2.4353 0.8108", "Pd 2.109 1.2176 4.3517"], "supercell, in primitive vectors": [[-2, -1, 2], [1, 2, 2], [-1, 1, -2]]}, "the jump's two sites, Å": [[-0.0, 2.4353, 0.8108], [2.109, 6.0882, 0.8108]], "the atom and its nearest at the start, from its first site": ["Pd 0.026 0.022 0.003", "Al -0.008 -0.009 2.523", "Al -2.112 1.217 -0.803", "Al -0.002 -2.433 -0.799", "Al 2.11 1.297 -0.843", "Al 0.006 2.439 1.004", "Al 2.114 -1.214 1.018", "Al -0.001 -0.005 -2.641", "Al -2.095 -1.217 1.013", "Pd -0.001 2.435 -1.612", "Pd 2.108 -1.214 -1.62", "Pd -2.104 -1.217 -1.619", "Pd 4.197 0.019 0.001", "Pd -2.078 3.666 0.003", "Pd 2.113 -3.65 0.002", "Pd -4.217 0.001 0.001", "Pd 0.01 2.442 3.521", "Pd -2.113 -3.679 0.002", "Pd 2.109 -1.215 3.543", "Pd -2.11 -1.217 3.539"], "the atom and its nearest at the top, from its first site": ["Pd 2.131 2.158 0.646", "Al 2.089 1.107 -1.487", "Al -0.245 2.355 1.036", "Al 4.501 2.39 1.082", "Al 2.107 3.716 2.544", "Pd 4.149 0.031 0.001", "Pd 4.21 2.436 -1.618", "Pd 0.006 2.425 -1.607", "Al 2.079 -1.157 0.977", "Al 4.208 -0.036 2.527", "Al -0.019 -0.04 2.486", "Al 2.1 3.709 -2.586", "Pd -0.006 2.411 3.525", "Pd 4.227 2.428 3.56", "Al 4.169 4.837 -0.849", "Al 0.066 4.821 -0.846", "Al 2.106 1.208 4.39", "Al 2.124 6.154 1.004", "Pd 2.12 -1.304 -1.659", "Pd 2.089 -1.216 3.517"]}, "run_times": ["r²SCAN relaxation of the perfect crystal (5 atoms): 21 s on 8 vCPUs (AMD EPYC).", "r²SCAN relaxations and nudged elastic band in the DFT code (89 atoms): 3,914 s on 16 vCPUs (Intel Xeon 6975P-C).", "r²SCAN single points along a jump, with their models in local orbitals, in the DFT code (89 atoms): 9,410 s on 16 vCPUs (Intel Xeon 6975P-C).", "PBEsol stresses of the perfect crystal, for its volume, in the DFT code (5 atoms): 26 s on 8 vCPUs (AMD EPYC).", "PBEsol single points along a jump, with their models in local orbitals, in the DFT code (89 atoms): 7,411 s on 16 vCPUs (Intel Xeon 6975P-C).", "RPBE stresses of the perfect crystal, for its volume, in the DFT code (5 atoms): 28 s on 8 vCPUs (AMD EPYC).", "RPBE single points along a jump, with their models in local orbitals, in the DFT code (89 atoms): 9,745 s on 16 vCPUs (AMD EPYC 9755).", "LAK stresses of the perfect crystal, for its volume, in the DFT code (5 atoms): 34 s on 8 vCPUs (Intel Xeon).", "LAK single points along a jump, with their models in local orbitals, in the DFT code (89 atoms): 9,146 s on 16 vCPUs (Intel Xeon 6975P-C).", "r²SCAN residual resistivity in the DFT code (89 atoms): 395 s on 16 vCPUs (Intel Xeon 6975P-C)."]}